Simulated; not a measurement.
{"formula": "Ba2H3F", "space_group": "Pmc2_1", "property": "electric field gradients and quadrupole couplings", "method": {"name": "r²SCAN", "program": "dft", "known_error": "In our tests on 74 crystals, 83 quadrupole couplings of various elements lay typically 10% from the measured ones, and within 25% four times in five, though small ones can be far off."}, "notes": ["The gradients are for atoms at rest. Vzz is the tensor's principal value of largest size. A coupling is the size of eQVzz/h, for the isotope's tabulated quadrupole moment Q (Stone, IAEA, INDC(NDS)-0833, 2021). A site's number counts its element's sites in the structure's order.", "Our tests had no ²H.", "The remaining notes are on the crystal's structure and ground state.", "The gap in r²SCAN is typically 20 to 30% too narrow, by our tests."], "caution": "Some of these results are doubtful; see the notes after them.", "structure": {"cell": {"a": 4.058, "b": 7.889, "c": 6.715}, "sites": [["Ba", "2a", 0, 0.1286, 0], ["Ba", "2b", 0.5, 0.3647, 0.4908], ["H", "2a", 0, 0.1828, 0.3846], ["H", "2a", 0, 0.4256, 0.7796], ["H", "2b", 0.5, 0.318, 0.1013], ["F", "2b", 0.5, 0.0768, 0.7117]], "relaxed_in": "r²SCAN", "starting_structure": "a calculated one from the Alexandria database"}, "values": {"sites": {"Ba1": {"Vzz_1e21_V_per_m2": -6.29, "asymmetry": 0.97, "Vzz_axis": "towards a neighbouring H", "isotope": "137Ba", "quadrupole_coupling_size_MHz": 35.9, "highest_NQR_line_MHz": 20.6}, "Ba2": {"Vzz_1e21_V_per_m2": -5.24, "asymmetry": 0.79, "Vzz_axis": "towards a neighbouring H", "isotope": "137Ba", "quadrupole_coupling_size_MHz": 29.9, "highest_NQR_line_MHz": 16.4}, "H1": {"Vzz_1e21_V_per_m2": 0.07, "asymmetry": 0.54, "isotope": "2H", "quadrupole_coupling_size_MHz": 0.0049, "highest_NQR_line_MHz": 0.0043}, "H2": {"Vzz_1e21_V_per_m2": -0.032, "asymmetry": 0.4, "isotope": "2H", "quadrupole_coupling_size_MHz": 0.0022, "highest_NQR_line_MHz": 0.0019}, "H3": {"Vzz_1e21_V_per_m2": 0.079, "asymmetry": 0.31, "isotope": "2H", "quadrupole_coupling_size_MHz": 0.0055, "highest_NQR_line_MHz": 0.0045}, "F": {"Vzz_1e21_V_per_m2": -0.99, "asymmetry": 0.31}}}, "ground_state": {"method": "r²SCAN", "program": "dft", "energy_above_hull_meV_per_atom": 19, "magnetic_order": "none"}, "notes_on_the_results": {"notes": ["Where the asymmetry is near 1, Vzz's sign and axis say little."]}, "run_times": {"this_property": ["r²SCAN single point with electric field gradients (12 atoms, 200 k-points): 17 s on 4 vCPUs (Intel Xeon)."]}}